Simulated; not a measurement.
{"formula": "Ta6NbMo5", "space_group": "Cmmm", "property": "optical response and colour of a metal", "method": {"name": "r²SCAN", "program": "dft", "known_error": "In our tests on 21 metals, its reflectance near 633 nm missed the measured one by 4 percentage points in the median, but by 19 to 28 in copper, TiN and AuAl₂, and in an earlier test by 38 in VN."}, "notes": ["The spectrum is that of independent particles, without local fields or spin–orbit coupling. The free electrons' damping isn't calculated, but taken as 0.1 eV. The transitions between bands are smeared by 0.1 eV, and their lifetimes, which would smooth peaks and dips, are left out.", "A reflectance is a flat surface's at normal incidence, and the colour is that of its mirror reflection in daylight. They and ε are means over polarisations. The film is free-standing and has that mean ε, and the sunlight is AM1.5G. The sphere is far smaller than the wavelength, and a value for a range is a mean over photon energy. The dip is the lowest clear local minimum from 390 to 750 nm, and its place is only rough.", "The lowest plasmon is taken as the first energy at which ε₁ rises through zero with an ε₂ under 2, or under 5 if that zero is sharp. The strongest peak of energy loss can lie far higher. Over 8 eV ε₁ often grazes zero, so the plasmon can be many eV wide, and another zero could have counted. Its energy hasn't been tested against measurement."], "values": {"unscreened_plasma_energy_of_free_electrons_eV": 6.82, "least_unscreened_plasma_energy_over_polarisations_eV": 6.19, "polarisation_of_plasmon_and_onset": "along c", "lowest_plasmon_eV": 14.74, "interband_onset_eV": null, "reflectance_percent": {"450 nm": 50, "550 nm": 50, "633 nm": 54, "650 nm": 55}, "permittivity_at_633_nm": {"ε1": -2.8, "ε2": 16}, "dip_in_reflectance": {"wavelength_nm": 510, "reflectance_percent": 49}, "interband_ε2": {"0.5 eV": 69, "0.75 eV": 34, "1 eV": 25, "1.25 eV": 24, "1.5 eV": 22, "2 eV": 16, "3 eV": 20, "5 eV": 19}, "plasmonic_quality_−ε1/ε2_at_633_nm": 0.18, "colour_CIELAB": {"L*": 76, "a*": 3, "b*": 0, "C*": 3}, "sunlight_absorbed_by_an_opaque_piece_percent": 33, "daylight_through_a_10_nm_film_percent": 26, "width_of_hyperbolic_range_eV": 0.0, "absorption_of_a_small_sphere_in_water_um2_per_um3": {"400 to 700 nm": 13, "700 to 1350 nm": 4.2}, "mean_interband_ε2_from_800_to_2500_nm": 31}, "structure": {"cell": {"a": 4.571, "b": 13.66, "c": 6.474}, "sites": [["Ta", "4k", 0, 0, 0.2539], ["Ta", "8n", 0, 0.3313, 0.2525], ["Nb", "2b", 0.5, 0, 0], ["Mo", "2c", 0.5, 0, 0.5], ["Mo", "4i", 0, 0.1658, 0], ["Mo", "4j", 0, 0.167, 0.5]], "relaxed_in": "r²SCAN", "starting_structure": "a calculated one from the Alexandria database"}, "ground_state": {"method": "r²SCAN", "program": "dft", "energy_above_hull_meV_per_atom": 17, "magnetic_order": "none"}, "notes_on_the_results": {"notes": ["The free electrons' plasma energy is 6.82 eV (6.8 along a, 6.2 along b and 7.4 along c). The plasmon is given for light polarised along c, where the crystal conducts best. That polarisation's ε₁ first rises through zero at 2.13 eV, but with an ε₂ of 17 that is too damped to count as a plasmon. The lowest zero that is sharp, or has little loss, is the plasmon at 14.74 eV.", "Up to 8 eV, the mean ε₂ of the transitions between bands has a local peak of 21 at 4.3 eV. For light polarised along c, the ε₂ of the transitions between bands is already over 1 at 0.3 eV, the lowest energy that is looked at, so no onset is given. A clear window, in which it stays under 1 just above the plasmon, is looked for only where the plasmon lies under 5 eV.", "The absorption of a small sphere of it in water has no strong, clear peak between 0.5 and 5 eV, but rises to 28 μm² per μm³ by 5 eV. The sphere's plasmon needs ε₁ near −3.5 and a small ε₂.", "From 4.26 eV to 4.33 eV, ε₁ is negative for one polarisation and positive for another. But to count as hyperbolic it has to be larger in size than ε₂ in both, and no such range is 0.05 eV wide. Within that stretch it comes nearest at 4.30 eV, where ε is 0.13 + 21i along a, 0.59 + 21i along b and −0.51 + 20i along c."]}, "run_times": {"this_property": ["r²SCAN single point with independent-particle optics (12 atoms, 320 k-points, 80-point k-mesh for the optics, 205 bands, k·p interpolation between the k-points): 3.2 min on 4 vCPUs (AMD EPYC)."]}}